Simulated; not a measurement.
{"formula": "SrSnSe2", "space_group": "P4/mmm", "property": "Bader charges", "method": {"name": "r²SCAN+rVV10, with Bader's analysis of the density", "program": "our DFT code", "known_error": "In our tests on over 100 crystals, our DFT code's and VASP's mean charges of an element differed by 0.01 e in the median, and by about 0.3 e at most, in perchlorates, where our DFT code's match a calculation with all the electrons."}, "notes": ["Sites are numbered by element in the order of the structure's list, and are given only where an element's atoms differ by 0.05 e or more.", "A Bader charge is not an oxidation state: in a salt it's usually smaller, and in an alloy it also counts how the atoms share the space.", "Our own script averages the atoms' charges, and gives any maximum of the density on a bond between two like atoms of a non-metal or metalloid to those atoms.", "The values leave out spin–orbit coupling.", "The remaining notes are on the crystal's structure and ground state.", "With spin–orbit coupling a gap in r²SCAN+rVV10 is usually too narrow, so it needn't be nearer the real one than the gap without."], "caution": "The crystal's structure or ground state is in some doubt; see the notes after the results.", "values": {"mean_charges_e": {"Sr": 1.5, "Sn": 0.89, "Se": -1.2}, "charges_of_unlike_sites_e": {"Se1": -1.1, "Se2": -1.29}, "mean_basin_volumes_Å3": {"Sr": 18.9, "Sn": 25.1, "Se": 35.4}}, "structure": {"cell": {"a": 4.33, "c": 6.123}, "sites": [["Sr", "1a", 0, 0, 0], ["Sn", "1d", 0.5, 0.5, 0.5], ["Se", "1b", 0, 0, 0.5], ["Se", "1c", 0.5, 0.5, 0]], "relaxed_in": "r²SCAN+rVV10", "starting_structure": "a calculated one, made by putting other elements into a structure from the Materials Project or the Crystallography Open Database and relaxing it with the learned potential PET-OMat"}, "ground_state": {"method": "r²SCAN+rVV10", "program": "our DFT code", "energy_above_hull_meV_per_atom": 29, "magnetic_order": "none"}, "notes_on_the_results": {"notes": ["The remaining notes are on the crystal's structure and ground state.", "Another structure of this formula, one from Alexandria in space group Cm, lies 11 meV per atom below the crystal.", "In r²SCAN+rVV10, a gap as narrow as this crystal's is often half the real one, or less."]}, "run_times": {"this_property": ["Our DFT code, r²SCAN+rVV10 single point with Bader charges (4 atoms, 360 k-points): 8 s on 4 vCPUs (AMD EPYC)."]}}